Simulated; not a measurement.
{"formula": "LaCuO2", "space_group": "R-3m", "property": "the optical frequencies, with the atoms that move in each", "method": {"name": "lattice dynamics at Γ, starting from the crystal as relaxed in vdW-DF-cx", "program": "VASP 6.6.1", "run_in": "vdW-DF-cx", "as_run": ["VASP calculated the vibrations at Γ from displacements in vdW-DF-cx, for the relaxed crystal."], "in_general": "The harmonic frequencies at the zone centre of the primitive cell are calculated in the ground state's own method and magnetic order, for a metal or an insulator. They leave out the longitudinal shift, anharmonicity and the rest of the zone, so they can't show that a crystal is stable. Against 15 or more crystals' measurements, r²SCAN's and HSE06's highest frequency was typically 2 or 3% off, more if soft. Our DFT code gives the force constants, or VASP the forces on displaced atoms, from which our own scripts take them. The scripts impose the crystal's symmetry and the acoustic sum rule, and find the modes."}, "notes": ["VASP calculated the vibrations at Γ from displacements in vdW-DF-cx, for the relaxed crystal."], "values": {"lowest_optical_vibration_at_Γ_in_cm⁻¹": 112, "highest_vibration_at_Γ_without_the_longitudinal_shift_in_cm⁻¹": 641}, "structure": {"cell": {"a": 3.826, "c": 16.891}, "sites": [["La", "3a", 0, 0, 0], ["Cu", "3b", 0, 0, 0.5], ["O", "6c", 0, 0, 0.3933]], "relaxed_in": "vdW-DF-cx", "starting_structure": "a measured one from the Crystallography Open Database"}, "notes_on_the_results": {"notes": ["Optical vibrations at Γ in cm⁻¹, each with the element that has the largest share of its kinetic energy: 112 (×2, 69% Cu), 193 (43% Cu), 284 (×2, 86% O), 303 (×2, 100% O), 609 (70% O), 641 (100% O). In a polar crystal these are the transverse frequencies.", "Each element's frequency in cm⁻¹, if one of its atoms moved in every primitive cell, all in step, with the other atoms held, as a root mean square over sites and directions: La 114, Cu 225 and O 408. That leaves out the forces between an atom and its own copies, the nearest 3.8 Å away, so an atom that moved alone could be far faster. The root mean square of all the frequencies at Γ, with the three acoustic ones as zero, is 315 cm⁻¹."]}, "run_times": {"this_calculation": ["VASP, vdW-DF-cx forces in one displaced cell for Γ phonons, 4 runs (4 atoms, 196 k-points): 55 s to 3.2 min each on 16 vCPUs (AMD EPYC), summing to 7.0 min."]}}